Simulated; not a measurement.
{"formula": "AgNiInF6", "space_group": "P-31c", "property": "relaxed structure and formation energy", "method": {"name": "r²SCAN+U (U = 2.4 eV on Ni)", "program": "dft", "known_error": "On oxides and halides with a U in our tests, it missed measured formation enthalpies by 0.03 eV per atom and volumes by 1% on average. Its competing phases and elements may have used one too. Put on one zero, their energies agreed within 0.13 meV per atom in nine of ten, but about one magnetic run in fifty ended in another state."}, "notes": ["A learned potential took the relaxation's first steps, and DFT finished it. No distortion of lower symmetry was looked for, except any that an order of spins or orbitals brings, so the crystal may be unstable against one.", "The hull is built from a list of measured and predicted phases of these elements, in the same method. Most of those were relaxed by a learned potential and then loosely by DFT, which in a few left the potential's cell as it was.", "The energies of the metals with a U, and of O₂, F₂ and Cl₂, each have a shift that is fitted to measured formation enthalpies.", "In our tests on fluorides of Cr and Co, the method favoured the metal's higher valence by about 0.2 eV per metal atom, which bears on the energy above the hull.", "The formation energy is relative to fcc Ag, Ni's fitted energy, tetragonal In and F₂'s fitted energy.", "Our list of phases has no other structure of this formula, so none was compared.", "In our tests on five chlorides and bromides, the gap in r²SCAN with a U was up to 1.5 eV too narrow. We have tested no fluoride, whose gap may be several eV too narrow.", "r²SCAN+U can choose the wrong magnetic order, or give one to a crystal that really has none."], "caution": "Some of these results are doubtful; see the notes after them.", "structure": {"cell": {"a": 5.473, "c": 10.052}, "sites": [["Ag", "2b", 0, 0, 0], ["Ni", "2c", "1/3", "2/3", 0.25], ["In", "2d", "2/3", "1/3", 0.25], ["F", "12i", 0.0103, 0.3723, 0.1417]], "relaxed_in": "r²SCAN+U (U = 2.4 eV on Ni)", "before_relaxation": {"source": "a calculated one from the Alexandria database", "space_group": "P-31c", "cell": {"a": 5.554, "c": 10.241}, "sites": [["Ag", "2b", 0, 0, 0], ["Ni", "2c", "1/3", "2/3", 0.25], ["In", "2d", "2/3", "1/3", 0.25], ["F", "12i", 0.0109, 0.3731, 0.1425]]}}, "values": {"formation_energy_eV_per_atom": -2.255, "energy_above_hull_meV_per_atom": 39, "band_gap_eV": 2.21, "gap_is_direct": true, "least_direct_gap_eV": 2.21, "density_g_per_cm3": 5.04, "volume_Å3_per_atom": 14.48, "magnetic_order": "antiferromagnetic", "kind_of_order_is_decided_in_this_method": false, "net_moment_μB_per_formula_unit": 0.0, "dimensions_of_bonding": 3, "is_polar": false, "nearest_neighbours_Å": {"Ni–F": 2.01, "In–F": 2.09, "Ag–F": 2.46}, "neighbours": {"Ag": "6 F at 2.46 Å [AgF₆ octahedron]", "Ni": "6 F at 2.01 Å [NiF₆ octahedron, angles 81 to 94°]", "In": "6 F at 2.09 Å [InF₆ octahedron, angles 78 to 95°]", "F": "1 Ni at 2.01 Å, 1 In at 2.09 Å (Ni–F–In 101°) and 1 Ag at 2.46 Å"}, "shortest_distances_of_other_pairs_Å": {"Ni–In": 3.16}, "lowest_mixture_of_other_formulas": [{"formula": "Ag2InF5", "space_group": "Pnma", "share_of_atoms": 0.444, "formation_energy_eV_per_atom": -2.022, "structure_is_from": "Alexandria"}, {"formula": "NiF2", "space_group": "P4_2/mnm", "share_of_atoms": 0.333, "formation_energy_eV_per_atom": -2.309, "structure_is_from": "the Materials Project"}, {"formula": "InF3", "space_group": "R-3c", "share_of_atoms": 0.222, "formation_energy_eV_per_atom": -2.82, "structure_is_from": "the Materials Project"}], "energy_above_that_mixture_meV_per_atom": 39}, "notes_on_the_results": {"notes": ["The lowest orders that were compared lie within 1 meV per magnetic atom of each other, so in this method the crystal would order only below about 10 K, if at all, unless other pairs of spins couple more strongly.", "Through its 6 F, Ag shares corners with 6 Ni and 6 In. Through its 6 F, Ni shares edges with 3 In, and corners with 6 Ag. Through its 6 F, In shares edges with 3 Ni, and corners with 6 Ag.", "The magnetic order is undecided, since the lowest states are too close to rank with confidence.", "The gap depends on the order: in r²SCAN+U and on the same k-points, another state, with a net moment of 2.0 μB per formula unit, has a gap that is 0.06 eV narrower.", "Occupations of the d shells' natural orbitals, out of 1 for each spin, with U = 2.4 eV on Ni: Ni, majority 1.00 × 5 and minority 1.00 × 3, 0.10 × 2.", "The band gap is direct, at Γ. The valence bands are as high at a point near k = (0.34, 0.31, 0.28), to within 0.01 eV. Here k is in the reciprocal axes of the conventional cell."]}, "run_times": {"relaxation_and_ground_state": ["The learned potential PET-OMat, first guess at the structure, which DFT may not use (18 atoms): 9 s on 4 vCPUs (AMD EPYC).", "r²SCAN+U single point, 6 runs (18 atoms): from 9 s (48 k-points, light settings) to 20 s (100 k-points, spin-polarised, light settings) on 4 vCPUs (AMD EPYC), summing to 98 s.", "r²SCAN+U single point, 6 runs (spin-polarised): from 11 s (18 atoms, 196 k-points) to 33 s (36 atoms, 48 k-points, light settings) on 16 vCPUs (AMD EPYC), summing to 1.8 min.", "r²SCAN+U relaxation (18 atoms, 48 k-points, spin-polarised, 7 steps): 13 s on 16 vCPUs (AMD EPYC).", "r²SCAN+U single point with band energies, 3 runs (18 atoms, 196 k-points, spin-polarised): from 23 s (bands at 35 k-points) to 73 s (bands at 27 k-points) on 16 vCPUs, summing to 2.0 min.", "Together these used 73 vCPU-minutes."]}}